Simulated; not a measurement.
{"formula": "CuTi2O5", "space_group": "C2/c", "property": "magnetic ordering temperature, exchange couplings and magnons", "method": {"name": "r²SCAN+U (U = 3 eV on Cu and 1.4 eV on Ti) fit to collinear orders' energies, with a classical Monte Carlo", "program": "The DFT code and UppASD 6.0.2", "known_error": "Our tests had too few crystals with such spins to give its error."}, "notes": ["The couplings are from the energies of collinear orders, with the relaxed crystal held. 16 runs were made, in cells of up to 32 atoms. The k-meshes have 30 to 72 points.", "Without a U, this fit gave KCuF₃ five times its measured temperature, so with spins on Cu its temperatures may be far too high.", "The Curie–Weiss temperature is much rougher than an ordering temperature, and can have the wrong sign where couplings compete.", "A coupling's neighbours are the number of such pairs that an atom of its first site has, on average.", "With the same couplings, quantum spins S would have mean-field and Curie–Weiss temperatures (S + 1)/S times as large as these classical ones.", "With a U the couplings and magnons may still be too strong. Classical spins order too low, which can hide that in the temperature.", "The remaining notes are on the crystal's structure and ground state.", "In our tests on ten oxides and oxychlorides of divalent Cu, the gap in r²SCAN with a U missed measured ones by 0.4 eV on average, and was from 1.0 too narrow to 0.4 too wide.", "r²SCAN+U can choose the wrong magnetic order, or give one to a crystal that really has none."], "caution": "Some of these results are doubtful; see the notes after them.", "structure": {"cell": {"a": 10.345, "b": 5.025, "c": 6.914, "beta": 109.07}, "sites": [["Cu", "4a", 0, 0, 0], ["Ti", "8f", 0.1347, 0.4811, 0.2233], ["O", "4e", 0, 0.1966, 0.25], ["O", "8f", 0.0812, 0.3503, 0.9425], ["O", "8f", 0.2058, 0.1915, 0.6676]], "relaxed_in": "r²SCAN+U (U = 3 eV on Cu and 1.4 eV on Ti)", "starting_structure": "a calculated one from the Open Quantum Materials Database"}, "values": {"neel_temperature_K": 14, "mean_field_temperature_K": 51, "curie_weiss_temperature_K": -51, "model_keeps_the_order": true, "magnon_bandwidth_meV": 26, "fastest_magnon_speed_km_per_s": 14, "mean_spins_with_what_they_induce_μB": {"Cu": 1.0}, "chief_couplings": [{"pair": "Cu–Cu", "distance_Å": 3.46, "neighbours": 2, "spins": "opposed", "J_meV": -5.94}, {"pair": "Cu–Cu", "distance_Å": 6.1, "neighbours": 4, "spins": "opposed", "J_meV": -0.33}]}, "ground_state": {"method": "r²SCAN+U", "program": "dft", "energy_above_hull_meV_per_atom": 57, "magnetic_order": "antiferromagnetic"}, "notes_on_the_results": {"notes": ["They are fitted to E = −Σ J e·e over pairs of unit vectors, so a positive J favours parallel spins. There are 7 couplings, out to 6.9 Å, which take in those of longer bonds. Of the couplings, 5 are too small to tell from none, and taken as none. The fit misses the energies by 0.06 meV per spin, where those energies span 13 meV per spin.", "All of one atom's couplings add up to: Cu +13.2 meV. In such a sum each counts as positive where it favours this order. In the model, parallel spins lie 13 meV per spin above this order, with the structure held.", "In the model this order is stable against every small turn, so no spiral, canting or other order lies lower.", "In one direction its order has next to no stiffness, since its layers or chains are hardly coupled or since couplings cancel, and a lone layer or chain of such spins never quite orders. So the Monte Carlo's figure is only an estimate: the temperature at which the order spreads across the finite sample that was simulated, or across one of its layers. Whether and where the real crystal orders would depend on its anisotropy and on quantum fluctuations, which are left out.", "The magnons are from linear spin-wave theory without anisotropy. The long waves' speed in the slowest direction couldn't be settled."]}, "run_times": {"this_property": ["r²SCAN+U single point, 15 runs (spin-polarised): from 11 s (16 atoms, 72 k-points) to 34 s (32 atoms, 36 k-points) on 16 vCPUs (AMD EPYC), summing to 4.3 min.", "r²SCAN+U single point (16 atoms, 72 k-points, spin-polarised): 16 s on 4 vCPUs (AMD EPYC).", "UppASD, classical Heisenberg Monte Carlo temperature scan with the model's ground state and spin waves (2 spins and 6 couplings per cell, supercells of some thousands of spins): 17 s on 16 vCPUs (Intel Xeon).", "Together these used 74 vCPU-minutes."]}}